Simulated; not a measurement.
{"formula": "SrV4O9", "space_group": "P4/n", "property": "lattice thermal conductivity", "of": {"temperature_K": 300}, "method": {"name": "the phonons' Boltzmann equation with three-phonon, four-phonon and isotope scattering but none by spins, and wave-like tunnelling between branches, on forces from r²SCAN+U", "program": "The DFT code, phono3py 4.13 and FourPhonon 1.3, with our own scripts for the force constants", "known_error": "In our test of r²SCAN near 300 K on 44 crystals that are bonded in three dimensions, it lay typically 13% above single crystals' measured values and 50% above polycrystals', and one in ten was off by a factor of 2. None of those was a metal or a magnet, or held hydrogen."}, "notes": ["The conductivity is a mean over directions, for the perfect lattice as it is at 0 K, whether or not that survives to this temperature.", "The force constants were fitted to the forces in 50 randomly displaced supercells, with Born charges found by perturbation theory with PBEsol+U, on the crystal as relaxed in that.", "The forces are those of the antiferromagnetic state that was calculated, at 0 K. Heat that the spins carry is left out, and so is their scattering of phonons. That scattering would lower the lattice's part, above all where the spins are disordered. In our test at 300 K, MnF₂, MnO and MnTe, and NiO and Fe₂O₃ with a U, came out at 0.7 to 1.4 times their measured conductivities, but Cr₂O₃ at 3.4 times.", "The strongest bonds set the cubic forces' share, which says little of a loosely held atom.", "The carriers' medians are weighted by the heat that each mode carries, and that of the free path needn't be the product of the other two. These medians follow whichever modes still carry the heat, so more scattering can raise them.", "The carriers' speed along a direction is only its part that way, and the figures that name no direction are of the mean.", "Branches are counted from the lowest at each wavevector.", "The phonons' mesh has 225 wavevectors, and a listed mode's share of the heat is that of all its equivalent wavevectors together. The modes nearest Γ also stand for the longer waves that the mesh misses, so their shares, and those of the lowest frequencies, depend on the mesh.", "Tunnelling between branches is in the conductivity, and is left out of the shares of the heat and of the medians. Tunnelling isn't calculated again for any figure in grains, with one isotope or without four-phonon scattering.", "The grains' walls are taken to scatter every phonon.", "The heat capacity and the diffusivity too are the vibrations' alone.", "Wavevectors q are in the reciprocal axes of the conventional cell.", "The remaining notes are on the crystal's structure and ground state.", "r²SCAN+U can choose the wrong magnetic order, or give one to a crystal that really has none.", "A U can give moments to a compound with one d electron that really has none, as it does the metal SrVO₃, and VO₂, whose ions really pair."], "caution": "The crystal's structure or ground state is in some doubt; see the notes after the results.", "structure": {"origin_choice": 2, "cell": {"a": 8.352, "c": 5.331}, "sites": [["Sr", "2c", 0.25, 0.25, 0.3546], ["V", "8g", 0.0373, 0.6589, 0.1205], ["O", "2a", 0.25, 0.75, 0], ["O", "8g", 0.0065, 0.6739, 0.4171], ["O", "8g", 0.0421, 0.1426, 0.0314]], "relaxed_in": "r²SCAN+U (U = 1 eV on V)", "starting_structure": "a measured one from the Crystallography Open Database"}, "values": {"conductivity_W_per_m_K": 7.1, "conductivity_by_axis_W_per_m_K": {"a": 8.9, "b": 8.9, "c": 3.5}, "isotopically_pure_conductivity_W_per_m_K": 7.1, "conductivity_in_100_nm_grains_W_per_m_K": 4.4, "lattice_thermal_diffusivity_mm2_per_s": 3.1, "isochoric_heat_capacity_MJ_per_m3_K": 2.29, "heat_carriers": {"median_free_path_nm": 56, "median_speed_km_per_s": 3.1, "median_lifetime_ps": 15, "percent_of_heat_capacity_that_carries_half_the_heat": 0.59}, "heat_carriers_along_the_best_direction": {"median_speed_km_per_s": 2.7, "median_lifetime_ps": 16, "percent_of_heat_capacity_that_carries_half_the_heat": 0.33}, "heat_carriers_along_the_worst_direction": {"median_speed_km_per_s": 1.9, "median_lifetime_ps": 10, "percent_of_heat_capacity_that_carries_half_the_heat": 0.59}, "frequency_below_which_heat_is_carried_cm-1": {"50%": 59, "90%": 253}, "percent_of_heat_by_frequency_cm-1": {"0 to 50": 30, "50 to 100": 50, "100 to 150": 7, "150 to 200": 2, "200 to 250": 1, "250 to 300": 1, "300 to 350": 2, "350 to 400": 1, "400 to 450": 1, "over 450": 4}, "percent_of_heat_by_branch": {"1": 17, "2": 30, "3": 26, "4": 4, "5": 4, "6": 1, "7 to 84": 17}, "modes_that_carry_the_most_heat": [{"branch": 3, "at": "q = (1/5, 0, 0)", "equivalent_wavevectors": 4, "frequency_cm-1": 55, "speed_km_per_s": 6.5, "lifetime_ps": 35, "percent_of_heat": 8.6}, {"branch": 2, "at": "q = (1/5, 0, 0)", "equivalent_wavevectors": 4, "frequency_cm-1": 29, "speed_km_per_s": 4.4, "lifetime_ps": 61, "percent_of_heat": 6.9}, {"branch": 3, "at": "q = (1/5, 0, 1/9)", "equivalent_wavevectors": 8, "frequency_cm-1": 62, "speed_km_per_s": 6.0, "lifetime_ps": 18, "percent_of_heat": 6.1}, {"branch": 2, "at": "q = (1/5, 0, 1/9)", "equivalent_wavevectors": 8, "frequency_cm-1": 36, "speed_km_per_s": 4.1, "lifetime_ps": 28, "percent_of_heat": 4.4}, {"branch": 2, "at": "q = (1/5, 1/5, 0)", "equivalent_wavevectors": 4, "frequency_cm-1": 45, "speed_km_per_s": 4.7, "lifetime_ps": 38, "percent_of_heat": 4.2}, {"branch": 2, "at": "q = (1/5, 1/5, 1/9)", "equivalent_wavevectors": 8, "frequency_cm-1": 50, "speed_km_per_s": 4.4, "lifetime_ps": 25, "percent_of_heat": 4.1}, {"branch": 1, "at": "q = (1/5, 0, 1/9)", "equivalent_wavevectors": 8, "frequency_cm-1": 25, "speed_km_per_s": 2.6, "lifetime_ps": 39, "percent_of_heat": 2.4}, {"branch": 3, "at": "q = (1/5, 1/5, 0)", "equivalent_wavevectors": 4, "frequency_cm-1": 73, "speed_km_per_s": 5.5, "lifetime_ps": 16, "percent_of_heat": 2.4}], "heat_capacity_weighted_anharmonic_linewidth_percent_of_frequency": 1.3, "cubic_forces_at_classical_thermal_displacements_percent_of_harmonic": 16, "four_phonon_percent_of_heat_carrying_phonons_scattering": 6, "tunnelling_percent_of_conductivity": 6}, "ground_state": {"method": "r²SCAN+U", "program": "dft", "energy_above_hull_meV_per_atom": 17, "magnetic_order": "antiferromagnetic", "kind_of_order_is_decided_in_this_method": false}, "notes_on_the_results": {"notes": ["The conductivity would be 7% higher without four-phonon scattering, and unchanged in the relaxation-time approximation.", "Our own correction for the longest sound waves, which phono3py's mesh samples poorly, gives 17% of the conductivity.", "A separate calculation of its harmonic spectrum, by frozen waves, found no imaginary mode at its own wavevectors.", "The remaining notes are on the crystal's structure and ground state.", "The magnetic order is undecided, since the lowest states are too close to rank with confidence."]}, "run_times": {"this_property": ["Drawing of randomly displaced supercells: 2 s on 4 vCPUs (AMD EPYC).", "r²SCAN+U single point, 54 runs (spin-polarised): from 20 s (84 atoms, 3 k-points) to 3.6 min (140 atoms, 2×2×2 k-mesh) on 16 vCPUs, summing to 47 min.", "PBEsol+U single point, 3 runs (28 atoms, spin-polarised): from 15 s (24 k-points) to 70 s (128 k-points) on 4 vCPUs, summing to 1.8 min.", "PBEsol+U search for the lowest filling of the orbitals (28 atoms, 8 k-points, spin-polarised, light settings): 19 s on 4 vCPUs (Intel Xeon 6975P-C).", "PBEsol+U relaxation (28 atoms, 24 k-points, spin-polarised, 5 steps): 35 s on 4 vCPUs (Intel Xeon 6975P-C).", "PBEsol+U single point with band energies, 2 runs (28 atoms, 128 k-points, spin-polarised): 72 s (bands at 70 k-points) and 2.8 min (bands at 78 k-points) on 4 vCPUs.", "PBEsol+U DFPT permittivity and Born charges with their ground state (28 atoms, 54 k-points, 96-point k-mesh for the field's response in a reduced basis, spin-polarised): 7.9 min on 16 vCPUs (AMD EPYC).", "phono3py and FourPhonon, phonon Boltzmann transport with three-phonon scattering and randomly sampled four-phonon processes, after a fit of force constants to given forces (28 atoms, 225 three-phonon q-points): 4.2 min on 16 vCPUs (AMD EPYC).", "Together these used 16 vCPU-hours."]}}